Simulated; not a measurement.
{"step": "Ru(C6H6)(tmm)* + O* → Ru(cyclo[CCHCHCHCHCH])(tmm)* + OH*", "covered_by": "O*, 16 in the cell, or 10.1 a nm²", "abbreviations": {"tmm": "trimethylenemethane, C4H6", "C6H6": "benzene, C6H6"}, "face": "Ru(0001)", "about": "Part of a network of reactions for the thermal atomic layer deposition of Ru on itself. The slab was cut from the crystal at rev-vdW-DF2's lattice (a = 2.711, c = 4.276 Å), and is 6.4 Å thick, with its lowest 50% of atoms held. In rev-vdW-DF2's tests of this slab with Cl, CO and an adatom, a finer k-mesh than the energies' moved an energy of adsorption by up to 0.01 eV (0.5%), a wider cell (where the site was the same) by 0.01 eV (0.6%), and more held layers by 0.07 eV (3.3%), where the percentages are of those energies' mean size.", "method": "Plane-wave PAW DFT in our DFT code. rev-vdW-DF2 made the structures and vibrations, from starts that learned potentials proposed, and r²SCAN+rVV10, optB88-vdW and RPBE are single points on those structures. optB88-vdW is close kin to rev-vdW-DF2, so their agreement shows little. RPBE has no dispersion, so it binds large fragments too weakly, to the slab and to each other. A star marks what is adsorbed. Energies are electronic, with no zero-point energy unless they say so. PET-MAD ran with D3 dispersion. The slab is Ru100, with its lowest 50 atoms held, in a cell of 1.59 nm² by 27.5 Å, with a dipole correction. Its k-mesh is 2×2 shifted for structures and 3×3 shifted for energies, which are extrapolated from a Gaussian smearing of 0.2 eV. Each energy had a search for lower electronic states. rev-vdW-DF2's also tested for a magnet, and the other methods have spin only where it found one. In a bond or a structure the slab's atoms are marked (s) and the layer's (l), and z is from the slab's highest atom under the layer alone. Atoms count as bonded within 1.22 times the sum of their covalent radii plus 0.1 Å, and hollows of different stacking aren't told apart. Wavenumbers are with the slab held still, so by the reduced mass the stretch of a bond to one of its atoms is too low, by up to about half where that atom is much the lighter. The layer is held still too, so the stretch of a heavy atom's bond to one of its light atoms can be several times too low. The layer's copies are spectators, and whatever the equation names is added to them. Every structure has that same count, which stay whole on the slab but are arranged anew, and its energy is taken against the layer alone, as its own search arranged it, which needn't be the lowest way. What is added can squeeze the spectators into the rest of a small cell, which can cost more than on a wide face at this coverage. Only a metal atom that is added, bare or in a complex, may bond to spectators, and not if one of its ligands is their like. Any other bond to one counts as another species, and so as another step. Whether such a layer would form, or last at a process's temperature, isn't tested here. Each reactant and product is at its lowest found, in a cell of its own with the whole layer. But Ru(C6H6)(tmm)* was sought by landing the free molecule, so a lower form may lie behind a barrier. A path may pass through such a form, and the values still count from the given one.", "the_layer_alone_in_rev-vdW-DF2": {"copies_by_their_bonds": {"O to 3 Ru": 16}}, "search": "The learned potential PET-MAD began 18 scans and 40 guesses with the bonds half made, tried tops in 64 further arrangements of the spectators, and refined the lowest. DFT tried 3 of its lowest paths, and a lower one may exist. Moves between sites, of the spectators too, are taken to be faster than the step.", "known_errors": ["Against 15 barriers of small molecules on Ru, Rh, Ir and NiAl, derived from measurements (three are those of functionals that match molecular beams, one of them RPBE), the mean absolute error was 0.41 eV (46% of the mean size) in rev-vdW-DF2, 0.50 (55%) in r²SCAN+rVV10, 0.35 (39%) in optB88-vdW and 0.16 (18%) in RPBE. On average rev-vdW-DF2 put the 7 from the gas 0.56 eV (77%) too low, the 5 splittings on the surface 0.29 eV (31%) too low and the 3 recombinations 0.28 eV (22%) too high. In rev-vdW-DF2, 29 differences between them of over 0.2 eV (0.87 on average) were 58% off, and 86% had the right sign. So rev-vdW-DF2 missed our pass mark (0.2 eV and 25%, with differences under 50% off and 85% right in sign). RPBE met it. Trends between faces are barely tested. No measured case had a halogen, a precursor or a large ligand, or was on Mo or a silicide.", "In all 26 whole reactions that were checked against tabulated enthalpies (of metal halides, carbonyls and RuO₄), all four methods put the way from the gaseous precursor to the film too far uphill, by a mean 1.6 to 1.9 eV a molecule (47% to 57% of the mean size). Their spread doesn't show this error, and how it's shared among the steps is unknown.", "That check is of clean faces. Among spectators only two values were checked, water's binding among O on Ru and CO's barrier to burning among O on Rh (with 0.44 of a layer, against the measured 0.5), and the mean absolute error was 0.18 eV (20% of the mean size) in rev-vdW-DF2, 0.33 (37%) in r²SCAN+rVV10, 0.18 (21%) in optB88-vdW and 0.27 (30%) in RPBE. These are too few for a pass.", "A lower arrangement may exist. A fragment that is no step's reactant has seldom had such a start.", "Of 161 random states and tops on covered faces, a search twice as long from another seed found one lower by over 0.1 eV for 29 (18%), by 1.12 eV at most, and only a higher one for 25. It found one for 1 of the 2 that had none.", "In 14 random cases with no spin in the narrower cells, VASP's r²SCAN+rVV10 gave the saddles' heights over their two ends within 0.008 eV of this program's on average (1.0% of their mean size), and 0.04 eV at worst."], "outcome": "On the lowest proposed path DFT couldn't converge this step's saddle, so the barrier is only an estimate, which may be too high or too low. The top is no stationary point: DFT relaxed it with its reacting coordinates held where PET-MAD's path was highest, and with springs on any other bond within the adsorbate that was about to part. ", "top_above_the_reactants_eV": {"clean": {"rev-vdW-DF2": 1.54, "r²SCAN+rVV10": 1.64, "optB88-vdW": 1.59, "RPBE": 1.56}}, "in_rev-vdW-DF2": {"apart": {"Ru(C6H6)(tmm)*": "C to 1 Ru", "O*": "O to 3 Ru"}, "at_the_top": {"bonds_to_the_slab_Å": {"C22–Ru(s)": [2.25], "O24–Ru(s)": [2.03, 2.04]}, "own_bonds_Å": {"Ru1–C2": 2.17, "Ru1–C5": 2.04, "C2–C5": 1.44, "Ru1–C6": 2.19, "C5–C6": 1.44, "Ru1–C9": 2.19, "C5–C9": 1.44, "Ru1–C12": 2.19, "Ru1–C14": 2.28, "C12–C14": 1.41, "Ru1–C16": 2.26, "C14–C16": 1.42, "Ru1–C18": 2.28, "C16–C18": 1.42, "Ru1–C20": 2.19, "C18–C20": 1.41, "Ru1–C22": 2.28, "C12–C22": 1.46, "C20–C22": 1.46, "C22–H23": 1.37}, "bader_charge_e": -0.37, "bader_charges_e": {"Ru1": 0.72, "C2": -0.13, "C5": -0.06, "C6": -0.14, "C9": -0.14, "C12": -0.09, "C14": -0.06, "C16": -0.06, "C18": -0.06, "C20": -0.09, "C22": -0.35, "O24": -0.87}, "work_function_eV": {"the_layer_alone": 6.42, "with_it": 5.22}, "wavenumbers_cm-1": "1227i 27 32 68 73 90 119 135 158 170 292 339 342 354 358 362 370 399 413 429 434 498 546 601 624 641 739 750 762 765 790 832 886 886 908 914 925 926 932 936 962 975 986 1008 1011 1013 1025 1126 1161 1168 1277 1317 1322 1337 1394 1405 1440 1447 1455 1473 1476 3033 3038 3041 3094 3108 3113 3123 3126 3127 3149 3151", "to_the_nearest_spectators_Å": ["H13–O(l) 2.10", "H21–O(l) 2.11", "H13–O(l) 2.46"]}}, "notes": ["Some of the clean face's values are from a cell of another width."], "run_times": ["a search for a fragment's layers with the learned potential PET-MAD (137 atoms): 3,325 s on 16 vCPUs (AMD EPYC).", "anneals by molecular dynamics, and relaxations with a learned potential, and not DFT (116 atoms): 103 s on one shared H100.", "relaxations with a learned potential, and not DFT (116 atoms): 1 s on one shared H100.", "rev-vdW-DF2 relaxation of a slab in our DFT code, 4 runs (116 atoms): 72 to 121 s each on 16 vCPUs (AMD EPYC).", "rev-vdW-DF2 single point on a slab in our DFT code, with a search for lower electronic states, 4 runs (116 to 140 atoms): 77 to 1,044 s each on 16 vCPUs (AMD EPYC).", "a search for a fragment's poses with the learned potential PET-MAD (123 atoms): 1,322 s on 16 vCPUs (AMD EPYC).", "a search for a step's saddles with the learned potential PET-MAD, 2 runs (124 to 140 atoms): 1,199 to 2,984 s each on 16 vCPUs (AMD EPYC).", "a search for a fragment's poses among spectators with the learned potential PET-MAD (139 atoms): 347 s on 16 vCPUs (Intel Xeon).", "rev-vdW-DF2 search for a saddle and its ends in our DFT code, with the learned potential PET-MAD choosing the steps (140 atoms): 21,900 s on 16 vCPUs (Intel Xeon).", "r²SCAN+rVV10 single point on a slab in our DFT code, with a search for lower electronic states, 2 runs (116 to 140 atoms): 321 to 572 s each on 16 vCPUs (AMD EPYC).", "optB88-vdW single point on a slab in our DFT code, with a search for lower electronic states, 2 runs (116 to 140 atoms): 109 to 335 s each on 16 vCPUs (AMD EPYC, Intel Xeon).", "RPBE single point on a slab in our DFT code, with a search for lower electronic states, 2 runs (116 to 140 atoms): 77 to 203 s each on 16 vCPUs (AMD EPYC, Intel Xeon).", "rev-vdW-DF2 force constants of an adsorbate by finite differences in our DFT code, 4 runs (140 atoms): 1,950 to 5,769 s each on 16 vCPUs (AMD EPYC, Intel Xeon)."]}